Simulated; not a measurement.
{"formula": "NbPt4", "space_group": "Imma", "property": "optical response and colour of a metal", "method": {"name": "r²SCAN", "program": "dft", "known_error": "In our tests on 21 metals, its reflectance near 633 nm missed the measured one by 4 percentage points in the median, but by 19 to 28 in copper, TiN and AuAl₂, and in an earlier test by 38 in VN."}, "notes": ["The spectrum is that of independent particles, without local fields or spin–orbit coupling. The free electrons' damping isn't calculated, but taken as 0.1 eV. The transitions between bands are smeared by 0.1 eV, and their lifetimes, which would smooth peaks and dips, are left out.", "A reflectance is a flat surface's at normal incidence, and the colour is that of its mirror reflection in daylight. They and ε are means over polarisations. The film is free-standing and has that mean ε, and the sunlight is AM1.5G. The sphere is far smaller than the wavelength, and a value for a range is a mean over photon energy.", "The lowest plasmon is taken as the first energy at which ε₁ rises through zero with an ε₂ under 2, or under 5 if that zero is sharp."], "values": {"unscreened_plasma_energy_of_free_electrons_eV": 3.27, "least_unscreened_plasma_energy_over_polarisations_eV": 2.84, "polarisation_of_plasmon_and_onset": "along b", "lowest_plasmon_eV": null, "interband_onset_eV": null, "reflectance_percent": {"450 nm": 63, "550 nm": 62, "633 nm": 61, "650 nm": 61}, "permittivity_at_633_nm": {"ε1": 10, "ε2": 40}, "interband_ε2": {"0.5 eV": 61, "0.75 eV": 62, "1 eV": 45, "1.25 eV": 37, "1.5 eV": 38, "2 eV": 40, "3 eV": 29, "5 eV": 8.2}, "colour_CIELAB": {"L*": 83, "a*": 0, "b*": -1, "C*": 1}, "sunlight_absorbed_by_an_opaque_piece_percent": 38, "daylight_through_a_10_nm_film_percent": 10, "width_of_hyperbolic_range_eV": 0.0, "absorption_of_a_small_sphere_in_water_um2_per_um3": {"400 to 700 nm": 7.5, "700 to 1350 nm": 3.0}, "mean_interband_ε2_from_800_to_2500_nm": 48}, "structure": {"cell": {"a": 4.004, "b": 5.539, "c": 14.365}, "sites": [["Nb", "4e", 0, 0.25, 0.3907], ["Pt", "4a", 0, 0, 0], ["Pt", "4e", 0, 0.25, 0.589], ["Pt", "8h", 0, 0.0039, 0.8127]], "relaxed_in": "r²SCAN", "starting_structure": "a calculated one from the Alexandria database"}, "ground_state": {"method": "r²SCAN", "program": "dft", "energy_above_hull_meV_per_atom": 75, "magnetic_order": "none"}, "notes_on_the_results": {"notes": ["The free electrons' plasma energy is 3.27 eV (3.1 along a, 3.8 along b and 2.8 along c). The plasmon is given for light polarised along b, where the crystal conducts best. That polarisation's ε₁ first rises through zero at 0.63 eV, but with an ε₂ of 57 that is too damped to count as a plasmon. That polarisation has no plasmon up to 24 eV.", "For light polarised along b, the ε₂ of the transitions between bands is already over 1 at 0.3 eV, the lowest energy that is looked at, so no onset is given.", "At 633 nm, depending on the polarisation, it reflects 63% along a, 61% along b and 60% along c, a contrast of 3 points.", "The absorption of a small sphere of it in water has no strong, clear peak between 0.5 and 5 eV, but rises to 64 μm² per μm³ by 5 eV. The sphere's plasmon needs ε₁ near −3.5 and a small ε₂.", "From 2.21 eV to 2.58 eV, ε₁ is negative for one polarisation and positive for another, and that is the widest of several such stretches. But to count as hyperbolic it has to be larger in size than ε₂ in both, and no such range is 0.05 eV wide. Within that stretch it comes nearest at 2.32 eV, where ε is 4.8 + 36i along a, 7.4 + 41i along b and −3.4 + 34i along c."]}, "run_times": {"this_property": ["r²SCAN single point with independent-particle optics (10 atoms, 384 k-points, 185 bands, k·p interpolation between the k-points): 6.3 min on 4 vCPUs (Intel Xeon)."]}}